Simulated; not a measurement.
{"formula": "C5H4INO", "space_group": "Pna2_1", "property": "electric field gradients and quadrupole couplings", "method": {"name": "r²SCAN+rVV10", "program": "dft", "known_error": "In our tests on 74 crystals, 83 quadrupole couplings of various elements lay typically 10% from the measured ones, and within 25% four times in five, though small ones can be far off."}, "notes": ["The gradients are for atoms at rest. Vzz is the tensor's principal value of largest size. A coupling is the size of eQVzz/h, for the isotope's tabulated quadrupole moment Q (Stone, IAEA, INDC(NDS)-0833, 2021). A site's number counts its element's sites in the structure's order.", "Spin–orbit coupling is left out, which can move the gradients at and beside I. In our tests it moved some heavy elements' by next to nothing, and Bi's in Bi₂Se₃ by over half.", "Our tests had no ²H, and no ¹⁴N in a molecule. Where water or a CH₃, NH₃ or NH₄ group turns, a measured coupling is an average, and can be far smaller.", "The remaining notes are on the crystal's structure and ground state.", "In a crystal of molecules, the gap in r²SCAN+rVV10 was typically 35 to 45% narrower than by G₀W₀ in our tests."], "caution": "Some of these results are doubtful; see the notes after them.", "values": {"sites": {"C1": {"Vzz_1e21_V_per_m2": -2.22, "asymmetry": 0.71}, "C2": {"Vzz_1e21_V_per_m2": -1.7, "asymmetry": 0.87}, "C3": {"Vzz_1e21_V_per_m2": 3.16, "asymmetry": 0.05}, "C4": {"Vzz_1e21_V_per_m2": -2.81, "asymmetry": 0.34}, "C5": {"Vzz_1e21_V_per_m2": 2.7, "asymmetry": 0.26}, "H1": {"Vzz_1e21_V_per_m2": 2.83, "asymmetry": 0.09, "isotope": "2H", "quadrupole_coupling_size_MHz": 0.195, "highest_NQR_line_MHz": 0.151}, "H2": {"Vzz_1e21_V_per_m2": 2.03, "asymmetry": 0.17, "isotope": "2H", "quadrupole_coupling_size_MHz": 0.141, "highest_NQR_line_MHz": 0.111}, "H3": {"Vzz_1e21_V_per_m2": 2.83, "asymmetry": 0.07, "isotope": "2H", "quadrupole_coupling_size_MHz": 0.196, "highest_NQR_line_MHz": 0.15}, "H4": {"Vzz_1e21_V_per_m2": 2.82, "asymmetry": 0.07, "isotope": "2H", "quadrupole_coupling_size_MHz": 0.195, "highest_NQR_line_MHz": 0.149}, "O": {"Vzz_1e21_V_per_m2": 14.5, "asymmetry": 0.41, "isotope": "17O", "quadrupole_coupling_size_MHz": 8.98, "highest_NQR_line_MHz": 2.61}, "N": {"Vzz_1e21_V_per_m2": -8.04, "asymmetry": 0.09, "isotope": "14N", "quadrupole_coupling_size_MHz": 3.97, "highest_NQR_line_MHz": 3.07}, "I": {"Vzz_1e21_V_per_m2": 106, "asymmetry": 0.17, "Vzz_axis": "towards a neighbouring C", "isotope": "127I", "quadrupole_coupling_size_MHz": 1770, "highest_NQR_line_MHz": 528}}}, "structure": {"cell": {"a": 11.414, "b": 12.785, "c": 4.217}, "sites": [["C", "4a", 0.0586, 0.1102, 0], ["C", "4a", 0.1097, 0.2589, 0.2716], ["C", "4a", 0.1747, 0.09, 0.9254], ["C", "4a", 0.2298, 0.2462, 0.2097], ["C", "4a", 0.2393, 0.6584, 0.5304], ["H", "4a", -0.0126, 0.0602, 0.9218], ["H", "4a", 0.1102, 0.8012, 0.7585], ["H", "4a", 0.1479, 0.6453, 0.4731], ["H", "4a", 0.1981, 0.0212, 0.789], ["O", "4a", 0.195, 0.8161, 0.8213], ["N", "4a", 0.0279, 0.1941, 0.1717], ["I", "4a", 0.0561, 0.3923, 0.5265]], "relaxed_in": "r²SCAN+rVV10", "starting_structure": "a measured one from the Crystallography Open Database"}, "ground_state": {"method": "r²SCAN+rVV10", "program": "dft", "energy_above_hull_meV_per_atom": 312, "magnetic_order": "none"}, "notes_on_the_results": {"notes": ["By Löwdin's projections, I's p orbital along the axis of Vzz holds 1.11 electrons, and the two across it 1.93 each on average. These counts move charge from anions to cations, so they compare only between sites with like neighbours, and to about 0.03 electron. In our tests such counts followed large changes of a gradient, but not always those of about 10%.", "Where the asymmetry is near 1, Vzz's sign and axis say little."]}, "run_times": {"this_property": ["r²SCAN+rVV10 single point with electric field gradients (48 atoms, 84 k-points): 27 s on 16 vCPUs (AMD EPYC).", "r²SCAN+rVV10 single point (48 atoms, 84 k-points): 59 s on 16 vCPUs (Intel Xeon).", "Together these used 23 vCPU-minutes."]}}